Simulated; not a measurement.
{"formula": "ZrVMo", "space_group": "Imma", "property": "plasma frequency and Fermi velocity", "method": {"name": "r²SCAN", "program": "The DFT code and BoltzTraP2 26.3.1", "known_error": "In our tests on 28 metals, its plasma frequencies missed the measured ones by 13% in the median and were mostly too high, most of all in the magnets Fe and FeSn, at 1.7 and 2.6 times the measured."}, "notes": ["BoltzTraP2 interpolated the bands from 1550 irreducible k-points. The sums over the Fermi surface are at 300 K, without spin–orbit coupling. The plasma frequency is Drude's, unscreened. All electrons are taken to have one mean free path λ, which isn't calculated. Correlations that make electrons heavier are left out.", "These are the figures of the magnetic order that is given, and can change much with that order."], "caution": "The crystal's structure or ground state is in some doubt; see the notes after the results.", "values": {"plasma_frequency_eV": 4.17, "rms_fermi_velocity_1e5_m_per_s": 3.46, "resistivity_times_mean_free_path_1e-16_ohm_m2": 10.7, "lowest_plasma_frequency_eV": 3.5, "highest_plasma_frequency_eV": 5.19, "resistivity_times_mean_free_path_along_best_axis_1e-16_ohm_m2": 7.42, "resistivity_times_mean_free_path_along_worst_axis_1e-16_ohm_m2": 14.4}, "structure": {"cell": {"a": 5.215, "b": 5.374, "c": 7.436}, "sites": [["Zr", "4e", 0, 0.25, 0.6248], ["V", "4a", 0, 0, 0], ["Mo", "4c", 0.25, 0.25, 0.25]], "relaxed_in": "r²SCAN", "starting_structure": "a calculated one from the Materials Project"}, "ground_state": {"method": "r²SCAN", "program": "dft", "energy_above_hull_meV_per_atom": 0, "magnetic_order": "antiferromagnetic"}, "notes_on_the_results": {"notes": ["The plasma frequency is 5.19 eV along a, 3.63 along c and 3.50 along b, with a root mean square of 4.17. On their own k-mesh, these sums have 0.97 states per eV and atom at the Fermi level.", "The resistivity times λ is 7.42 × 10⁻¹⁶ Ω m² along a, 13.0 along c and 14.4 along b, with a harmonic mean of 10.7.", "The remaining notes are on the crystal's structure and ground state.", "DFT often gives a metal weak moments that the real one lacks, so this one's may not be real."]}, "run_times": {"this_property": ["r²SCAN single point with band energies, 6 runs (6 atoms, 10×10×10 k-mesh, spin-polarised): from 24 s (bands at 320 k-points) to 37 s (bands at 775 k-points) on 16 vCPUs (AMD EPYC), summing to 3.0 min.", "BoltzTraP2, band interpolation and Boltzmann transport, 3 runs (6 atoms, 16 bands): from 9 s (531 irreducible k-points) to 19 s (1,550 irreducible k-points) on 4 vCPUs (AMD EPYC), summing to 38 s.", "Together these used 51 vCPU-minutes."]}}